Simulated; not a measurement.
{"series": "Ions by the loss of Cl from SbOₙCl, in the gas", "what_changes": "the number of O ligands, n", "about": "These values are gathered from the members' own records, and the series may have further members that aren't given here. A pair of members is compared in the methods that have both. The methods disagree on it if two put it in opposite orders, each by more than any stated margin, and it's otherwise too close to tell if one is within that margin. Signs are counted likewise. A percentage is null where the mean size is within the margin. Agreement between methods doesn't show that they're right.", "quantities": [{"quantity": "the threshold at 0 K of dissociative attachment, with the electron on what is lost, in eV", "methods_and_checks": ["A threshold is the least energy that an electron has to bring for the parts at rest, with no barrier or resonance calculated, and a negative one means that the step gives out energy. Single points in PySCF, in a triple-zeta basis with diffuse functions (quadruple zeta for CCSD(T)), on ωB97X-D3(BJ) structures, with a shared spin–orbit shift and, unless the value is vertical, zero-point energy. A member may never have been made. Each ion has the lowest form that any start reached. Other isomers weren't searched for, and may lie lower. Thresholds of attachment aren't checked against measurements."], "members": [{"member": "e⁻ + SbCl → Sb + Cl⁻", "ωB97M-V": -0.43, "PBE0-D3(BJ)": -0.34, "r²SCAN-D4": -0.35, "B2GP-PLYP-D3(BJ)": -0.43, "CCSD(T)": -0.54}, {"member": "e⁻ + SbOCl → SbO + Cl⁻", "ωB97M-V": -0.19, "PBE0-D3(BJ)": -0.08, "r²SCAN-D4": -0.08, "B2GP-PLYP-D3(BJ)": -0.17, "CCSD(T)": -0.15}, {"member": "e⁻ + SbO2Cl → SbO2 + Cl⁻", "ωB97M-V": -1.16, "PBE0-D3(BJ)": -1.03, "r²SCAN-D4": -1.02, "B2GP-PLYP-D3(BJ)": -0.91, "CCSD(T)": -0.84}], "agreement": {"margin": 0.05, "all methods": {"on_each_member's_sign": {"agree": 3, "disagree": 0}, "on_each_pair's_order": {"agree": 3, "disagree": 0}}, "PBE0-D3(BJ) against ωB97M-V": {"on_each_member's_sign": {"agree": 3, "disagree": 0}, "on_each_pair's_order": {"agree": 3, "disagree": 0}, "mean_difference": 0.11, "mean_absolute_difference_as_percent_of_the_mean_size": 18.5, "mean_absolute_difference_in_changes_between_members_as_percent_of_their_mean_size": 4.1}, "r²SCAN-D4 against ωB97M-V": {"on_each_member's_sign": {"agree": 3, "disagree": 0}, "on_each_pair's_order": {"agree": 3, "disagree": 0}, "mean_difference": 0.11, "mean_absolute_difference_as_percent_of_the_mean_size": 18.5, "mean_absolute_difference_in_changes_between_members_as_percent_of_their_mean_size": 6.2}, "B2GP-PLYP-D3(BJ) against ωB97M-V": {"on_each_member's_sign": {"agree": 3, "disagree": 0}, "on_each_pair's_order": {"agree": 3, "disagree": 0}, "mean_difference": 0.09, "mean_absolute_difference_as_percent_of_the_mean_size": 15.2, "mean_absolute_difference_in_changes_between_members_as_percent_of_their_mean_size": 25.8}, "CCSD(T) against ωB97M-V": {"on_each_member's_sign": {"agree": 3, "disagree": 0}, "on_each_pair's_order": {"agree": 3, "disagree": 0}, "mean_difference": 0.0833, "mean_absolute_difference_as_percent_of_the_mean_size": 26.4, "mean_absolute_difference_in_changes_between_members_as_percent_of_their_mean_size": 44.3}}}, {"quantity": "the threshold at 0 K of dissociative ionisation, in eV", "methods_and_checks": ["A threshold is the least energy that an electron has to bring for the parts at rest, with no barrier or resonance calculated, and a negative one means that the step gives out energy. Single points in PySCF, in a triple-zeta basis with diffuse functions (quadruple zeta for CCSD(T)), on ωB97X-D3(BJ) structures, with a shared spin–orbit shift and, unless the value is vertical, zero-point energy. A member may never have been made. Each ion has the lowest form that any start reached. Other isomers weren't searched for, and may lie lower. The check that follows covers only the members that are marked as within it. On 16 measured thresholds of dissociative ionisation (of halomethanes, three hydrides and three carbonyls), ωB97M-V is off by a mean of 0.25 eV (2.1%), which passes the limit of 3% that was set beforehand, as do its trends."], "members": [{"member": "e⁻ + SbCl → Sb⁺ + Cl + 2 e⁻", "note": "One determinant may give only part of the spin–orbit lowering of the free Sb⁺, so thresholds that produce it may be too high.", "ωB97M-V": 11.74, "PBE0-D3(BJ)": 11.92, "r²SCAN-D4": 12.09, "B2GP-PLYP-D3(BJ)": 11.68, "CCSD(T)": 11.69}, {"member": "e⁻ + SbOCl → SbO⁺ + Cl + 2 e⁻", "ωB97M-V": 11.53, "PBE0-D3(BJ)": 11.63, "r²SCAN-D4": 11.7, "B2GP-PLYP-D3(BJ)": 11.31, "CCSD(T)": 11.36}, {"member": "e⁻ + SbO2Cl → SbO2⁺ + Cl + 2 e⁻", "note": "ωB97M-V is 0.44 eV from CCSD(T) for this value, so the main value is unsure. The singlet of SbO2⁺ lies too close to its triplet to be sure of its spin.", "ωB97M-V": 12.46, "PBE0-D3(BJ)": 12.47, "r²SCAN-D4": 12.59, "B2GP-PLYP-D3(BJ)": 12.85, "CCSD(T)": 12.91}], "agreement": {"margin": 0.05, "all methods": {"on_each_member's_sign": {"agree": 3, "disagree": 0}, "on_each_pair's_order": {"agree": 3, "disagree": 0}}, "PBE0-D3(BJ) against ωB97M-V": {"on_each_member's_sign": {"agree": 3, "disagree": 0}, "on_each_pair's_order": {"agree": 3, "disagree": 0}, "mean_difference": 0.0967, "mean_absolute_difference_as_percent_of_the_mean_size": 0.8, "mean_absolute_difference_in_changes_between_members_as_percent_of_their_mean_size": 18.3}, "r²SCAN-D4 against ωB97M-V": {"on_each_member's_sign": {"agree": 3, "disagree": 0}, "on_each_pair's_order": {"agree": 3, "disagree": 0}, "mean_difference": 0.217, "mean_absolute_difference_as_percent_of_the_mean_size": 1.8, "mean_absolute_difference_in_changes_between_members_as_percent_of_their_mean_size": 23.7}, "B2GP-PLYP-D3(BJ) against ωB97M-V": {"on_each_member's_sign": {"agree": 3, "disagree": 0}, "on_each_pair's_order": {"agree": 3, "disagree": 0}, "mean_difference": 0.0367, "mean_absolute_difference_as_percent_of_the_mean_size": 1.9, "mean_absolute_difference_in_changes_between_members_as_percent_of_their_mean_size": 65.6}, "CCSD(T) against ωB97M-V": {"on_each_member's_sign": {"agree": 3, "disagree": 0}, "on_each_pair's_order": {"agree": 3, "disagree": 0}, "mean_difference": 0.0767, "mean_absolute_difference_as_percent_of_the_mean_size": 1.9, "mean_absolute_difference_in_changes_between_members_as_percent_of_their_mean_size": 66.7}}}, {"quantity": "the threshold at 0 K of dissociative attachment, with the electron on what remains, in eV", "methods_and_checks": ["A threshold is the least energy that an electron has to bring for the parts at rest, with no barrier or resonance calculated, and a negative one means that the step gives out energy. Single points in PySCF, in a triple-zeta basis with diffuse functions (quadruple zeta for CCSD(T)), on ωB97X-D3(BJ) structures, with a shared spin–orbit shift and, unless the value is vertical, zero-point energy. A member may never have been made. Each ion has the lowest form that any start reached. Other isomers weren't searched for, and may lie lower. Thresholds of attachment aren't checked against measurements."], "members": [{"member": "e⁻ + SbCl → Sb⁻ + Cl", "ωB97M-V": 2.09, "PBE0-D3(BJ)": 2.13, "r²SCAN-D4": 2.14, "B2GP-PLYP-D3(BJ)": 2.11, "CCSD(T)": 2.0}, {"member": "e⁻ + SbOCl → SbO⁻ + Cl", "ωB97M-V": 1.88, "PBE0-D3(BJ)": 1.83, "r²SCAN-D4": 1.84, "B2GP-PLYP-D3(BJ)": 1.93, "CCSD(T)": 1.91}, {"member": "e⁻ + SbO2Cl → SbO2⁻ + Cl", "ωB97M-V": -1.04, "PBE0-D3(BJ)": -0.87, "r²SCAN-D4": -0.82, "B2GP-PLYP-D3(BJ)": -1.04, "CCSD(T)": -0.96}], "agreement": {"margin": 0.05, "all methods": {"on_each_member's_sign": {"agree": 3, "disagree": 0}, "on_each_pair's_order": {"agree": 3, "disagree": 0}}, "PBE0-D3(BJ) against ωB97M-V": {"on_each_member's_sign": {"agree": 3, "disagree": 0}, "on_each_pair's_order": {"agree": 3, "disagree": 0}, "mean_difference": 0.0533, "mean_absolute_difference_as_percent_of_the_mean_size": 5.2, "mean_absolute_difference_in_changes_between_members_as_percent_of_their_mean_size": 7.0}, "r²SCAN-D4 against ωB97M-V": {"on_each_member's_sign": {"agree": 3, "disagree": 0}, "on_each_pair's_order": {"agree": 3, "disagree": 0}, "mean_difference": 0.0767, "mean_absolute_difference_as_percent_of_the_mean_size": 6.2, "mean_absolute_difference_in_changes_between_members_as_percent_of_their_mean_size": 8.3}, "B2GP-PLYP-D3(BJ) against ωB97M-V": {"on_each_member's_sign": {"agree": 3, "disagree": 0}, "on_each_pair's_order": {"agree": 3, "disagree": 0}, "mean_difference": 0.0233, "mean_absolute_difference_as_percent_of_the_mean_size": 1.4, "mean_absolute_difference_in_changes_between_members_as_percent_of_their_mean_size": 1.6}, "CCSD(T) against ωB97M-V": {"on_each_member's_sign": {"agree": 3, "disagree": 0}, "on_each_pair's_order": {"agree": 3, "disagree": 0}, "mean_difference": 0.00667, "mean_absolute_difference_as_percent_of_the_mean_size": 4.0, "mean_absolute_difference_in_changes_between_members_as_percent_of_their_mean_size": 5.4}}}]}